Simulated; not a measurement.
{"formula": "Na2HgIn2Br6", "space_group": "C2/m", "property": "electric field gradients and quadrupole couplings", "method": {"name": "r²SCAN+rVV10", "program": "dft", "known_error": "These runs use's own PAW data, which differ from the ground state's."}, "notes": ["The gradients are for atoms at rest. Vzz is the tensor's principal value of largest size. A coupling is the size of eQVzz/h, for the isotope's tabulated quadrupole moment Q (Stone, IAEA, INDC(NDS)-0833, 2021). A site's number counts its element's sites in the structure's order.", "Spin–orbit coupling is left out, which can move the gradients at and beside Hg and In. In our tests it moved some heavy elements' by next to nothing, and Bi's in Bi₂Se₃ by over half.", "We haven't compared a gradient at Hg with measurement, so the known error doesn't cover it.", "The remaining notes are on the crystal's structure and ground state.", "The gap of a halide in r²SCAN+rVV10 is typically 25 to 35% too narrow, by our tests."], "caution": "Some of these results are doubtful; see the notes after them.", "values": {"sites": {"Na": {"Vzz_1e21_V_per_m2": -0.68, "asymmetry": 0.35, "isotope": "23Na", "quadrupole_coupling_size_MHz": 1.71, "highest_NQR_line_MHz": 0.875}, "Hg": {"Vzz_1e21_V_per_m2": -4.01, "asymmetry": 0.92, "Vzz_axis": "at 26° to its shortest bond (to Br)", "isotope": "201Hg", "quadrupole_coupling_size_MHz": 37.5, "highest_NQR_line_MHz": 21.2}, "In": {"Vzz_1e21_V_per_m2": -14.8, "asymmetry": 0.12, "isotope": "115In", "quadrupole_coupling_size_MHz": 276, "highest_NQR_line_MHz": 45.9}, "Br1": {"Vzz_1e21_V_per_m2": 28.8, "asymmetry": 0.2, "isotope": "79Br", "quadrupole_coupling_size_MHz": 215, "highest_NQR_line_MHz": 108}, "Br2": {"Vzz_1e21_V_per_m2": 29.2, "asymmetry": 0.18, "isotope": "79Br", "quadrupole_coupling_size_MHz": 218, "highest_NQR_line_MHz": 110}}}, "structure": {"cell": {"a": 7.403, "b": 11.319, "c": 8.69, "beta": 94.34}, "sites": [["Na", "4g", 0, 0.2879, 0], ["Hg", "2c", 0, 0, 0.5], ["In", "4i", 0.4431, 0, 0.3452], ["Br", "4i", 0.3054, 0, 0.8489], ["Br", "8j", 0.2376, 0.3153, 0.7536]], "relaxed_in": "r²SCAN+rVV10", "starting_structure": "a calculated one from the Alexandria database"}, "ground_state": {"method": "r²SCAN+rVV10", "program": "dft", "energy_above_hull_meV_per_atom": 79, "magnetic_order": "none"}, "notes_on_the_results": {"notes": ["Where the asymmetry is near 1, Vzz's sign and axis say little."]}, "run_times": {"this_property": ["r²SCAN+rVV10 single point with electric field gradients (11 atoms, 120 k-points): 21 s on 4 vCPUs (Intel Xeon)."]}}